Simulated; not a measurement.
{"subject": "A step of wet etching: the Si–O bond of SiH(OH)₂–OSiH₃, attacked in water by HF₂⁻, with 3 further water molecules", "context": "The cluster is a free molecule that stands for one site of hydrogen silsesquioxane, with no lattice to hold it. The etchant is met in buffered and dilute HF. Clusters and etchants are crossed systematically, so this needn't be a workable etch, and one step's rate isn't a film's etch rate.", "cluster_smiles": "O[SiH:1](O)[O:2][SiH3]", "etchant_smiles": "[F-:3].F", "numbered_atoms": "1 is the centre, 2 leaves it, and 3 or an atom like it attacks. Protons on N, O, S and halogens are free to move, so the names are of the starting forms.", "total_charge": -1, "method": {"search": "A learned potential (OrbMol-v2), with a correction for the solvent that we fitted to DFT, searched at random for the complexes, intermediates and saddles, with protons passing directly or by way of the other molecules. It kept only paths on which the named etchant breaks the named bond, though a water may bind the centre too, and which leave the cluster's other bonds whole. So an attack by another of the molecules, on another bond or on a capping group may be faster. Most of that search ran on a quicker network that we taught to copy the potential, which then refined the lowest. All structures are closed shells, so no path by way of radicals, or of the solid's own electrons and holes, was searched.", "structures_and_vibrations": "B3LYP-D4 in PySCF, in a C-PCM continuum of water with SMD's radii (but at least 2 Å for metals), then converged the lowest candidates, followed each saddle downhill to both its ends by relaxations in short steps, and gave the vibrations, by differences of its forces. Its basis is def2-SVP on H to F, and def2-TZVP on heavier atoms without the main groups' f functions, with diffuse functions on N, chalcogens and halogens. Every structure, vibration and energy here is from DFT or beyond. ", "energies": "Final energies are single points by PySCF, in the def2-TZVPD basis with density fitting, in SMD's continuum of water at 25 °C, with SMD18's radii for Br and I and at least 2 Å for each metal. Elements past Kr have def2's scalar-relativistic core potentials, and there is no other relativity, no spin–orbit coupling and no counterpoise correction. The second continuum is C-PCM, with 1.2 times the van der Waals radii (1.32 Å for H, and at least 2.4 Å for metals) and no surface tensions. The values in a vacuum are on the same structures. There most ions with two or more negative charges don't bind their last electrons, which only the basis holds in. CCSD(T) is a composite estimate of its basis limit in a vacuum, with ωB97M-V's solvation energy added: Hartree–Fock in quadruple zeta, MP2's correlation extrapolated from triple and quadruple zeta (both by PySCF), and Psi4's DLPNO-CCSD(T) less its local MP2 in triple zeta, with its normal cut-offs, but for a tight one on pairs and looser ones on triples. The bases are jun-cc-pV(n+d)Z for H, B to F and Al to Cl, cc-pwCVnZ for the d block, and aug-cc-pwCVnZ less its highest diffuse shell for the heavier p block, with core potentials from Cu on. The d block's outer cores and the heavier p block's d shells are correlated, and other cores are frozen. On 14 small reactions of ours, the local approximation was 0.014 eV (0.6% of their mean size) from canonical CCSD(T) on average, and at most 0.04 eV (3%), and bound every complex a little too weakly.", "charges_and_bond_orders": "Charges, Wiberg's bond orders (both in intrinsic atomic orbitals) and frontier levels are ωB97M-V's in SMD. Atoms are numbered by their lines in that point's own structure, and angles are in degrees.", "free_energies": "A free energy adds to each method's energy the zero-point and thermal terms of a rigid rotor and harmonic oscillator, with Grimme's free-rotor entropy for soft modes, at 1 mol/L. Each state is the lowest arrangement that was found for it, with no symmetry number or entropy of conformers, so values are for one bond. Changes of conformer and of hydrogen bonds, the moves of protons away from an intermediate's centre or within the reactants' and products' complexes, and a metal's uptake of water are all taken to be fast.", "barriers_and_rates": "The barrier is the largest rise in free energy along the path, from the separate reactants, their complex, or any intermediate that is reached before that rise's top. B3LYP-D4, with estimated thermal terms, judges which minima off the path are so reached. But where such a minimum seemed deep enough to raise the barrier, and its way in lay within about 30 kJ/mol of that top, ωB97M-V at 25 °C settles it for all methods. Every method's barrier is along the path that is lowest by ωB97M-V, which needn't be its own lowest. Rates are Eyring's, with no tunnelling or recrossing. The continuum is that of pure water at 25 °C at every temperature, which is a rough stand-in for a hot or concentrated bath, and its own entropy is counted in the energy. Bringing molecules together costs a gas's entropy here, so a barrier from the separate reactants probably grows too fast with temperature, by roughly 15 kJ/mol in 100 K, and these rates give no reliable activation energy."}, "known_errors": "These calculations missed their check against measurements, in every method. On 31 measured rates of molecules in water, ωB97M-V's barriers are 13 kJ/mol (17%) off on average, which is over a hundredfold in rate. It orders 49 of 53 clearly different pairs of molecules' rates rightly, but its differences are about as far off as the measured ones are large. Against 19 etch rates of Si, Ge and their compounds, each taken as one site's barrier, it's 27 kJ/mol (30%) off, and orders only 16 of 21 clear pairs rightly, so it doesn't predict selectivities. Its 22 activation energies are 30 kJ/mol (51%) too low on average. No molecule tested an oxidation, fluoride's attack on Si, or any bond of Si or Ge but Si–O, and nothing tested HfO₂, ZrO₂, a low-k film or any III–V compound but AlN. For Si–O bonds, ωB97M-V's barriers are 13 kJ/mol (19%) too high on average for four methylsiloxanes with H₃O⁺ and OH⁻, but 30 (30%) too low against six etch rates of silica. In our own tests, three new searches in place of the one, with an earlier and less thorough way of following them up, moved 102 barriers by 4 kJ/mol (6%) on average, 13 of them by over 10, and by at most 26. Converging and vibrating the structures again in a triple-zeta basis on every atom moved 21 smaller cases' barriers by 1.2 kJ/mol (1.4%) on average, and by at most 4. The forces leave out the grid's response. Adding it, on a finer grid, moved 34 structures' free energies by 0.3 kJ/mol on average (0.4% of a typical barrier), and by at most 3.", "separate_reactants": {"about": "The zero of every level is the cluster alone at 1 mol/L, and the etchant together with its waters at 1 mol/L, each in the continuum. The etchant's waters are arranged as in a further search, for forms with fewer hydrogen bonds, whose softer vibrations lower the free energy. ", "cluster": {"centre": "Si2", "centre's_charge": 1.71, "centre's_neighbours": [{"atoms": "Si2–O4", "group": "O(Si), which leaves", "length_ang": 1.625, "bond_order": 0.73, "charge": -1.02, "hydrogen_bonds_accepted": 0}, {"atoms": "Si2–O1", "group": "OH", "length_ang": 1.64, "bond_order": 0.77, "charge": -0.91, "hydrogen_bonds_accepted": 0, "angle_from_the_leaving_atom": 112}, {"atoms": "Si2–O3", "group": "OH", "length_ang": 1.645, "bond_order": 0.74, "charge": -0.92, "hydrogen_bonds_accepted": 0, "angle_from_the_leaving_atom": 105}, {"atoms": "Si2–H7", "group": "H", "length_ang": 1.468, "bond_order": 0.84, "charge": -0.21, "angle_from_the_leaving_atom": 110}], "highest_filled_eV": -11.179, "lowest_empty_eV": 0.828}, "etchant_with_its_waters": {"molecules": "HF₂⁻ + 3 H₂O", "highest_filled_eV": -11.33, "imaginary_modes_counted_as_real_per_cm": ["52i"]}}, "mechanism": "associative: the centre takes a new group, and the bond breaks afterwards", "lowest_path_found": [{"point": "the reactants' complex", "molecules": "Si₂H₆O₃ + HF₂⁻ + 3 H₂O", "free_energy_at_25_C_kJ_per_mol": {"ωB97M-V": 23.4, "PBE0-D3(BJ)": 13.9, "r²SCAN-D4": 11.2, "LC-ωPBE-D3(BJ)": 24.4, "CCSD(T)": 30.2, "ωB97M-V in C-PCM": 15.6}, "energy_without_thermal_terms_by_ωB97M-V_kJ_per_mol": -52.1, "centre": "Si2", "centre's_charge": 1.68, "centre's_neighbours": [{"atoms": "Si2–O4", "group": "O(Si), which leaves", "length_ang": 1.633, "bond_order": 0.71, "charge": -1.02, "hydrogen_bonds_accepted": 0}, {"atoms": "Si2–O1", "group": "OH", "length_ang": 1.628, "bond_order": 0.8, "charge": -0.95, "hydrogen_bonds_accepted": 0, "angle_from_the_leaving_atom": 113}, {"atoms": "Si2–O3", "group": "OH", "length_ang": 1.643, "bond_order": 0.74, "charge": -0.92, "hydrogen_bonds_accepted": 1, "angle_from_the_leaving_atom": 105}, {"atoms": "Si2–H12", "group": "H", "length_ang": 1.472, "bond_order": 0.84, "charge": -0.22, "angle_from_the_leaving_atom": 107}]}, {"point": "saddle 1", "what": "Between the two ends of its descents, Si2–F6 forms.", "unstable_mode_per_cm": "97i", "that_mode_mostly_changes": ["Si2–F6"], "free_energy_at_25_C_kJ_per_mol": {"ωB97M-V": 46.1, "PBE0-D3(BJ)": 47.9, "r²SCAN-D4": 36.7, "LC-ωPBE-D3(BJ)": 54.9, "CCSD(T)": 54.5, "ωB97M-V in C-PCM": 44.7}, "energy_without_thermal_terms_by_ωB97M-V_kJ_per_mol": -32.9, "centre": "Si2", "centre's_charge": 1.65, "centre's_neighbours": [{"atoms": "Si2–O4", "group": "O(Si), which leaves", "length_ang": 1.693, "bond_order": 0.62, "charge": -1.04, "hydrogen_bonds_accepted": 0}, {"atoms": "Si2–O1", "group": "OH", "length_ang": 1.668, "bond_order": 0.71, "charge": -0.92, "hydrogen_bonds_accepted": 0, "angle_from_the_leaving_atom": 97}, {"atoms": "Si2–O3", "group": "OH", "length_ang": 1.651, "bond_order": 0.75, "charge": -0.93, "hydrogen_bonds_accepted": 0, "angle_from_the_leaving_atom": 98}, {"atoms": "Si2–F6", "group": "F", "length_ang": 2.131, "bond_order": 0.24, "charge": -0.64, "hydrogen_bonds_accepted": 2, "angle_from_the_leaving_atom": 176}, {"atoms": "Si2–H12", "group": "H", "length_ang": 1.47, "bond_order": 0.81, "charge": -0.25, "angle_from_the_leaving_atom": 98}]}, {"point": "intermediate 1", "what": "an adduct", "molecules": "Si₂H₆O₃F⁻ + HF + 3 H₂O", "free_energy_at_25_C_kJ_per_mol": {"ωB97M-V": 36.8, "PBE0-D3(BJ)": 35.2, "r²SCAN-D4": 27.2, "LC-ωPBE-D3(BJ)": 42.0, "CCSD(T)": 41.6, "ωB97M-V in C-PCM": 32.0}, "energy_without_thermal_terms_by_ωB97M-V_kJ_per_mol": -46.0, "centre": "Si2", "centre's_charge": 1.68, "centre's_neighbours": [{"atoms": "Si2–O4", "group": "O(Si), which leaves", "length_ang": 1.771, "bond_order": 0.52, "charge": -1.02, "hydrogen_bonds_accepted": 1}, {"atoms": "Si2–O1", "group": "OH", "length_ang": 1.687, "bond_order": 0.68, "charge": -0.89, "hydrogen_bonds_accepted": 1, "angle_from_the_leaving_atom": 90}, {"atoms": "Si2–O3", "group": "OH", "length_ang": 1.693, "bond_order": 0.67, "charge": -0.88, "hydrogen_bonds_accepted": 1, "angle_from_the_leaving_atom": 90}, {"atoms": "Si2–F6", "group": "F", "length_ang": 1.76, "bond_order": 0.46, "charge": -0.68, "hydrogen_bonds_accepted": 0, "angle_from_the_leaving_atom": 180}, {"atoms": "Si2–H12", "group": "H", "length_ang": 1.487, "bond_order": 0.79, "charge": -0.26, "angle_from_the_leaving_atom": 92}]}, {"point": "saddle 2", "what": "Between the two ends of its descents, Si2–O4 breaks and H17 moves from F7 to O4.", "unstable_mode_per_cm": "129i", "that_mode_mostly_changes": ["O4–H17", "F7–H17", "Si2–O4"], "free_energy_at_25_C_kJ_per_mol": {"ωB97M-V": 41.9, "PBE0-D3(BJ)": 41.8, "r²SCAN-D4": 30.3, "LC-ωPBE-D3(BJ)": 48.6, "CCSD(T)": 49.6, "ωB97M-V in C-PCM": 37.1}, "energy_without_thermal_terms_by_ωB97M-V_kJ_per_mol": -38.2, "centre": "Si2", "centre's_charge": 1.67, "centre's_neighbours": [{"atoms": "Si2–O4", "group": "OH(Si), which leaves", "length_ang": 1.961, "bond_order": 0.37, "charge": -0.94, "hydrogen_bonds_accepted": 0}, {"atoms": "Si2–O1", "group": "OH", "length_ang": 1.654, "bond_order": 0.75, "charge": -0.94, "hydrogen_bonds_accepted": 0, "angle_from_the_leaving_atom": 91}, {"atoms": "Si2–O3", "group": "OH", "length_ang": 1.679, "bond_order": 0.69, "charge": -0.89, "hydrogen_bonds_accepted": 1, "angle_from_the_leaving_atom": 88}, {"atoms": "Si2–F6", "group": "F", "length_ang": 1.697, "bond_order": 0.5, "charge": -0.66, "hydrogen_bonds_accepted": 0, "angle_from_the_leaving_atom": 176}, {"atoms": "Si2–H12", "group": "H", "length_ang": 1.479, "bond_order": 0.8, "charge": -0.25, "angle_from_the_leaving_atom": 85}], "other_changing_bonds": [{"atoms": "O4–H17", "length_ang": 1.199, "bond_order": 0.42}, {"atoms": "F7–H17", "length_ang": 1.142, "bond_order": 0.4}]}, {"point": "the products' complex", "molecules": "SiH₃O₂F + SiH₄O + F⁻ + 3 H₂O", "free_energy_at_25_C_kJ_per_mol": {"ωB97M-V": 18.8, "PBE0-D3(BJ)": 12.1, "r²SCAN-D4": 5.4, "LC-ωPBE-D3(BJ)": 24.6, "CCSD(T)": 24.1, "ωB97M-V in C-PCM": 12.4}, "energy_without_thermal_terms_by_ωB97M-V_kJ_per_mol": -58.5, "centre": "Si2", "centre's_charge": 1.71, "centre's_neighbours": [{"atoms": "Si2–O4", "group": "OH(Si), which leaves", "length_ang": 3.965, "bond_order": 0, "charge": -0.92, "hydrogen_bonds_accepted": 1}, {"atoms": "Si2–O1", "group": "OH", "length_ang": 1.62, "bond_order": 0.82, "charge": -0.95, "hydrogen_bonds_accepted": 0}, {"atoms": "Si2–O3", "group": "OH", "length_ang": 1.617, "bond_order": 0.82, "charge": -0.95, "hydrogen_bonds_accepted": 0}, {"atoms": "Si2–F6", "group": "F", "length_ang": 1.631, "bond_order": 0.59, "charge": -0.6, "hydrogen_bonds_accepted": 0}, {"atoms": "Si2–H12", "group": "H", "length_ang": 1.466, "bond_order": 0.86, "charge": -0.21}], "imaginary_modes_counted_as_real_per_cm": ["19i"]}], "barrier": {"at_25_C_kJ_per_mol": {"ωB97M-V": 46.1, "PBE0-D3(BJ)": 47.9, "r²SCAN-D4": 36.7, "LC-ωPBE-D3(BJ)": 54.9, "CCSD(T)": 54.5, "ωB97M-V in C-PCM": 44.7}, "range_over_the_methods_kJ_per_mol": 18.2, "that_range_as_percent_of_ωB97M-V's_barrier": 40, "by_ωB97M-V_it_runs": "from the separate reactants to saddle 1", "its_parts_by_ωB97M-V_kJ_per_mol": {"energy_in_a_vacuum": -86.4, "the_continuum": 53.6, "zero_point_energy": 15.3, "thermal_enthalpy": -7.5, "minus_T_times_entropy": 71.1}, "the_same_rise_by_the_structures'_B3LYP-D4_kJ_per_mol": 55.7}, "rates": [{"celsius": 25, "barrier_by_ωB97M-V_kJ_per_mol": 46.1, "log10_of_the_rate_per_second_with_1_mol_per_L_of_etchant": {"ωB97M-V": 4.7, "PBE0-D3(BJ)": 4.4, "r²SCAN-D4": 6.4, "LC-ωPBE-D3(BJ)": 3.2, "CCSD(T)": 3.2, "ωB97M-V in C-PCM": 5.0}, "log10_of_the_dilute_rate_constant_from_the_separate_reactants_by_ωB97M-V_L_per_mol_s": 4.7}, {"celsius": 80, "barrier_by_ωB97M-V_kJ_per_mol": 58.5, "log10_of_the_rate_per_second_with_1_mol_per_L_of_etchant": {"ωB97M-V": 4.2, "PBE0-D3(BJ)": 3.9, "r²SCAN-D4": 5.6, "LC-ωPBE-D3(BJ)": 2.9, "CCSD(T)": 3.0, "ωB97M-V in C-PCM": 4.4}}], "net_reaction": {"about": "That bond's reaction with the neutral reagent, between separate molecules in the continuum with no explicit water, each at 1 mol/L but for water, which is pure. Against eight measured equilibria, ωB97M-V's net reactions are 28 kJ/mol (109%) too favourable for the four in which HF replaces a borate's OH, and 6 (47%) off on average for the rest. Against the NBS tables (Wagman et al., J. Phys. Chem. Ref. Data 11, Suppl. 2, 1982), ωB97M-V in SMD hydrates a lone HF 14 kJ/mol (43%) too weakly, and a water 4 kJ/mol (16%) too strongly, which by itself makes the side with HF too high.", "smiles": "F + O[SiH](O)O[SiH3] >> O[SiH3] + O[SiH](O)F", "free_energy_at_25_C_kJ_per_mol": {"ωB97M-V": -31.6, "PBE0-D3(BJ)": -29.6, "r²SCAN-D4": -33.5, "LC-ωPBE-D3(BJ)": -29.1, "CCSD(T)": -29.6, "ωB97M-V in C-PCM": -28.3}, "energy_without_thermal_terms_by_ωB97M-V_kJ_per_mol": -24.2}, "starts_in_the_search": 9786, "series": ["Si–OSiH₃, with OH or H on the centre, in which what changes is the number of H groups on the centre", "SiH(OH)₂–OSiH₃ with each etchant"], "structures_ang": {"the separate cluster": ["O -1.277 1.884 0.457", "Si -0.528 0.517 0.965", "O -1.491 -0.809 0.823", "O 0.790 0.180 0.076", "Si 1.501 -0.727 -1.105", "H -1.636 1.933 -0.444", "H -0.141 0.790 2.353", "H -2.372 -0.798 1.228", "H 2.922 -0.323 -1.189", "H 0.829 -0.480 -2.403", "H 1.403 -2.166 -0.761"], "the reactants' complex": ["O -2.210 0.112 0.049", "Si -1.381 -0.485 1.317", "O -0.128 0.484 1.751", "O -0.714 -1.942 1.002", "Si 0.000 -3.018 -0.013", "F -0.421 3.027 1.698", "F -0.384 3.718 -0.484", "O -0.906 1.426 -1.835", "O 2.289 0.042 0.517", "O 1.484 0.079 -2.094", "H -1.719 0.594 -0.685", "H -2.341 -0.669 2.418", "H -0.257 1.479 1.761", "H -0.697 -4.320 0.109", "H -0.082 -2.541 -1.415", "H 1.423 -3.183 0.368", "H -0.401 3.401 0.564", "H -0.039 0.965 -1.953", "H -0.687 2.284 -1.407", "H 2.644 -0.801 0.835", "H 1.449 0.176 1.019", "H 1.807 -0.001 -1.161", "H 1.269 -0.827 -2.363"], "saddle 1": ["O 1.352 1.685 -1.255", "Si 0.428 0.302 -1.383", "O -0.986 0.238 -0.534", "O -0.235 0.642 -2.903", "Si -1.516 1.479 -3.476", "F 1.397 -0.163 0.457", "F -0.773 -2.689 2.592", "O 1.148 -2.600 1.148", "O -1.404 0.008 2.196", "O 1.041 1.257 2.641", "H 1.877 1.707 -0.441", "H 1.103 -0.957 -1.733", "H -1.001 0.120 0.444", "H -1.689 2.779 -2.774", "H -2.777 0.705 -3.337", "H -1.293 1.750 -4.919", "H 0.043 -2.673 1.962", "H 1.006 -3.117 0.339", "H 1.263 -1.644 0.848", "H -1.260 -0.933 2.419", "H -0.600 0.467 2.529", "H 1.599 0.900 3.348", "H 1.280 0.738 1.831"], "intermediate 1": ["O 1.868 0.037 0.003", "Si 1.029 -0.562 1.339", "O 0.129 -1.984 1.145", "O -0.383 0.409 0.890", "Si -0.985 1.724 1.662", "F 2.432 -1.522 1.795", "F -0.577 1.283 -3.155", "O -1.550 -0.076 -1.460", "O 1.357 2.353 -1.416", "O -0.874 -2.686 -1.319", "H 2.769 -0.309 -0.076", "H 1.123 0.106 2.664", "H 0.645 -2.769 1.385", "H -2.045 2.309 0.804", "H -1.581 1.364 2.976", "H 0.060 2.754 1.903", "H -1.003 0.661 -2.420", "H -1.112 0.138 -0.587", "H -1.376 -1.046 -1.573", "H 1.532 1.545 -0.882", "H 0.702 2.058 -2.078", "H -1.622 -3.289 -1.193", "H -0.537 -2.497 -0.408"], "saddle 2": ["O 1.362 1.276 0.395", "Si 0.526 0.542 1.620", "O 0.439 -1.134 1.612", "O -1.119 0.573 0.552", "Si -2.184 1.842 0.503", "F 1.884 0.498 2.637", "F -1.602 -1.509 -0.395", "O 0.607 1.135 -2.249", "O 2.421 -2.120 -0.099", "O 0.523 -1.603 -2.099", "H 0.959 1.293 -0.503", "H -0.231 1.362 2.590", "H -0.294 -1.533 1.113", "H -3.077 1.643 -0.664", "H -1.436 3.114 0.357", "H -2.999 1.906 1.741", "H -1.414 -0.462 0.023", "H -0.275 1.429 -2.521", "H 0.565 0.144 -2.269", "H 2.584 -3.062 0.060", "H 1.801 -1.844 0.613", "H 1.248 -1.827 -1.471", "H -0.287 -1.663 -1.547"], "the products' complex": ["O -0.924 -1.834 -1.505", "Si -0.184 -2.681 -0.340", "O -0.451 -2.201 1.181", "O 1.545 0.863 0.079", "Si 3.103 0.326 -0.014", "F 1.421 -2.601 -0.618", "F 0.038 0.145 1.950", "O -0.339 0.688 -1.905", "O -2.191 1.473 1.751", "O -2.470 2.088 -0.886", "H -0.718 -0.857 -1.663", "H -0.566 -4.091 -0.462", "H -0.258 -1.257 1.497", "H 3.360 -0.168 -1.388", "H 3.349 -0.756 0.970", "H 4.046 1.442 0.262", "H 0.965 0.595 0.866", "H 0.379 0.818 -1.241", "H -1.095 1.231 -1.569", "H -1.348 0.950 1.849", "H -2.894 0.883 2.060", "H -2.374 3.049 -0.959", "H -2.396 1.894 0.085"]}, "run_times": ["search by a learned potential (OrbMol-v2) plus a model of solvation, 3 runs (11 to 23 atoms): 52 to 1,609 s each on 16 vCPUs (AMD EPYC).", "convergence of saddles, with the descents to their ends, by B3LYP-D4 in C-PCM water, in PySCF, 2 runs (23 atoms): 491 to 535 s each on 8 vCPUs (AMD EPYC, Intel Xeon).", "relaxation of the lowest candidates by B3LYP-D4 in C-PCM water, in PySCF, 3 runs (23 atoms): 294 to 345 s each on 8 vCPUs (AMD EPYC, Intel Xeon).", "vibrations by B3LYP-D4 in C-PCM water, in PySCF, 5 runs (23 atoms): 450 to 740 s each on 16 vCPUs (AMD EPYC, Intel Xeon).", "relaxation of the lowest candidates by B3LYP-D4 in C-PCM water, in PySCF, 5 runs (2 to 12 atoms): 12 to 135 s each on 4 vCPUs (AMD EPYC).", "vibrations by B3LYP-D4 in C-PCM water, in PySCF, 5 runs (2 to 12 atoms): 7 to 189 s each on 4 vCPUs (AMD EPYC).", "search by a learned potential (OrbMol-v2) plus a model of solvation, 3 runs (2 to 7 atoms): 11 to 138 s each on 4 vCPUs (AMD EPYC).", "def2-TZVPD single points in PySCF, in four functionals in SMD water, and in ωB97M-V also in C-PCM and a vacuum, 10 runs (2 to 23 atoms): 11 to 569 s each on 4 vCPUs (AMD EPYC, Intel Xeon)."]}